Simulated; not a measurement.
{"subject": "Segregation of H as an interstitial to the coincidence interface of B20 CoSi(001) with N-terminated TiN(111)", "series": ["Guests as interstitials at the coincidence interface of B20 CoSi(001) with N-terminated TiN(111), in which the guest changes", "H as an interstitial at the interfaces of CoSi (B20), in which the other material or the faces that meet changes"], "method": "Plane-wave PAW r²SCAN, at a cutoff of 510 eV, with no spin–orbit coupling, zero-point energy or entropy. The periodic cell has 249 sites and one guest for every 1.15 nm² of the interface, 8.8 Å from its images. Its size is fixed, and its second interface, whose atoms are held, is 13.5 Å away across the CoSi. The learned potential PET-MAD proposed forms at the interface from 66 starts. r²SCAN relaxed 8 of those forms, mostly the likeliest to be lowest. The perfect crystal, in a cell of 128 sites, was searched likewise. One of the forms at the interface came instead from our search for this guest's hops. Throughout, the perfect crystal included, the guest is an added atom. It may prefer another sort of site, which isn't compared here. A guest beside a vacancy wasn't tried, and a large one may lie lower there. Nor was it tried on the sites of the TiN or inside that, where it may lie lower. Relaxations ran to 0.015 eV/Å, looser than the program's default, on 3 k-points with a Gaussian smearing of 0.25 eV. Each energy is a single point on 24 k-points, at a smearing of 0.15 eV, with a search for lower electronic states, extrapolated to no smearing. In those the program solves a few k-points and interpolates to the rest, which isn't its default, and the search's trials take a coarser mesh. The other cells' meshes are about as dense. The other methods are such single points on r²SCAN's lowest structures, scaled to their own volume of CoSi: PBEsol (480 eV, lengths × 1.0007) and RPBE (480 eV, lengths × 1.0174). Neighbours are an element's atoms up to 1.25 times as far as its nearest. A segregation energy is a form's energy less that of the guest's lowest form in the perfect crystal, so a negative one means that the interface binds it. Whether the guest would dissolve or precipitate isn't tested.", "known_errors": "In our tests on 6 cases at interfaces, twice the area moved the lowest segregation energy by 0.04 eV on average (8% of the mean size, and at most 0.11 eV), and the change in the work of separation by 0.07 eV on average (8% of the mean size, and at most 0.18 eV). Harder searches on other potentials found a form over 0.05 eV lower, in the bulk or at the interface, in none of 20 random cases, and on the faces in 4 of 20. None of those tests had a compound wire or SiO2. An added guest in a conducting compound has many forms. ", "lab_check": "Too few measurements could be compared to pass or fail our segregation energies at interfaces. Against the only one, a loosely measured enthalpy at Al's interface with Al₂O₃, r²SCAN bound the guest too weakly, by 57% of the measured size.", "clean_interface": {"method": "r²SCAN", "surface_cells_of_wire_and_partner": [6, 15], "angle_between_their_shortest_lattice_vectors_deg": 0.0, "wire_strain_percent": 0, "partner_principal_strains_percent": [1.5, -2.4], "wire_thickness_A": 13.5, "partner_thickness_A": 8.8, "wire_atoms_in_a_full_layer": 24, "wire_atoms_added_at_the_interface": 0, "wires_outer_layers": [{"atoms": 24, "spacing_from_the_partners_first_layer_A": 2.03}], "pairs_across_the_interface": {"Co-N": {"shortest_A": 1.83, "within_2.36_A": {"pairs_per_nm2": 7.8, "mean_A": 1.98}}, "Co-Ti": {"shortest_A": 2.67, "within_3.43_A": {"pairs_per_nm2": 9.5, "mean_A": 3.05}}, "Si-N": {"shortest_A": 1.73, "within_2.18_A": {"pairs_per_nm2": 6.9, "mean_A": 1.8}}, "Si-Ti": {"shortest_A": 2.82, "within_3.25_A": {"pairs_per_nm2": 9.5, "mean_A": 3.06}}}, "work_of_separation_J_m2": 1.67, "work_of_adhesion_against_a_perfect_face_J_m2": 1.67, "work_of_parting_one_layer_within_the_wire_J_m2": 3.31, "doubts": ["Some of these results are doubtful; see the notes after them."], "found_by": "learned potentials' searches over translations and the number of the wire's formula units, with the lowest forms relaxed in r²SCAN. The orientation and termination were chosen, and the interface was kept sharp.", "notes_on_the_results": {"doubts": ["It has an electronic state 0.53 eV a cell below the one in which it was relaxed."]}}, "doubts": ["Some of these results are doubtful; see the notes after them."], "in_the_perfect_crystal": [{"form": "interstitial", "r²SCAN": {"nearest_site_of_the_clean_cell_A": 1.65, "guest_to_neighbours_A": {"Co": [1.65, 1.65, 1.65], "Si": [2.07, 2.07, 2.07, 2.31]}, "guest_Voronoi_volume_A3": 6.2, "largest_move_of_the_host_A": 0.09, "guest_Bader_charge_e": -0.28}}, {"form": "interstitial", "r²SCAN": {"nearest_site_of_the_clean_cell_A": 1.39, "guest_to_neighbours_A": {"Co": [1.44], "Si": [1.76, 1.76, 1.76]}, "guest_Voronoi_volume_A3": 6.5, "largest_move_of_the_host_A": 0.14, "guest_Bader_charge_e": -0.65, "above_the_lowest_eV": 1.13}}], "at_the_interface": [{"form": "interstitial, 1.2 Å from the plane", "such_places_per_nm2": 0.87, "r²SCAN": {"nearest_site_of_the_clean_cell_A": 1.42, "guest_to_neighbours_A": {"Co": [1.59, 1.61]}, "guest_Voronoi_volume_A3": 9.3, "largest_move_of_the_host_A": 1.48, "guest_Bader_charge_e": -0.24, "segregation_energy_eV": -1.2}}, {"form": "interstitial, on the plane", "such_places_per_nm2": 0.87, "r²SCAN": {"nearest_site_of_the_clean_cell_A": 1.05, "guest_to_neighbours_A": {"N": [1.05]}, "guest_Voronoi_volume_A3": 8.2, "largest_move_of_the_host_A": 0.15, "guest_Bader_charge_e": 0.34, "segregation_energy_eV": -0.85}}, {"form": "interstitial, 0.7 Å from the plane", "such_places_per_nm2": 0.87, "r²SCAN": {"nearest_site_of_the_clean_cell_A": 1.51, "guest_to_neighbours_A": {"Co": [1.53, 1.67], "Si": [2.05, 2.26, 2.52]}, "guest_Voronoi_volume_A3": 8.0, "largest_move_of_the_host_A": 0.11, "guest_Bader_charge_e": -0.26, "segregation_energy_eV": -0.76}}, {"form": "interstitial, 0.6 Å from the plane", "such_places_per_nm2": 0.87, "r²SCAN": {"nearest_site_of_the_clean_cell_A": 1.5, "guest_to_neighbours_A": {"Co": [1.56, 1.6], "Si": [1.91, 2.26]}, "guest_Voronoi_volume_A3": 7.5, "largest_move_of_the_host_A": 0.1, "guest_Bader_charge_e": -0.3, "segregation_energy_eV": -0.69}}, {"form": "interstitial, 0.9 Å from the plane", "such_places_per_nm2": 0.87, "r²SCAN": {"nearest_site_of_the_clean_cell_A": 1.43, "guest_to_neighbours_A": {"Co": [1.61, 1.62], "Si": [1.65]}, "guest_Voronoi_volume_A3": 8.2, "largest_move_of_the_host_A": 0.23, "guest_Bader_charge_e": -0.55, "segregation_energy_eV": -0.64}}, {"form": "interstitial, 0.7 Å from the plane", "such_places_per_nm2": 0.87, "r²SCAN": {"nearest_site_of_the_clean_cell_A": 1.48, "guest_to_neighbours_A": {"Co": [1.52, 1.63], "N": [1.93], "Si": [2.05, 2.28, 2.38]}, "guest_Voronoi_volume_A3": 7.6, "largest_move_of_the_host_A": 0.08, "guest_Bader_charge_e": -0.19, "segregation_energy_eV": -0.58}}], "lowest_form": {"segregation_energy_eV": {"r²SCAN": -1.2}, "agreement": "In r²SCAN the interface binds the guest."}, "cohesion": {"method": "The cell is parted between its two materials by 13 Å of vacuum, with a dipole correction, and relaxed. The change in the work of separation is the guest's energy on the faces less that in its lowest form at the interface (Rice and Wang's measure), so a positive one strengthens it and a negative one embrittles it. This is ideal brittle parting, with no plasticity, and it matters only as far as the guest gathers there. r²SCAN relaxed 4 of the potential's forms on the faces. The two materials stay joined at the cell's second interface.", "lab_check": "This sort missed its lab check, of the sign of a guest's effect on adhesion. With the guest in the lowest form that counted on either face, r²SCAN (in some cases r²SCAN+rVV10) had the right sign in 12 of 13 cases where it lowers a measured adhesion, and in 6 of 11 where it raises one (3 of 11 before we found values on oxides' faces unsound, and stopped counting them). With the guest kept on the wire's face those were 9 of 13 and 9 of 11. Most of the measurements are loose, and a bare face can be far more reactive than a real one.", "doubts": ["Some of these results are doubtful; see the notes after them."], "with_the_guest_on_the_face_of_the_wire": {"form": "added, 1.2 Å beyond the outermost plane of the face of CoSi", "r²SCAN": {"guest_to_neighbours_A": {"Co": [1.66], "Si": [1.67]}, "largest_move_of_the_host_A": 0.09, "guest_Bader_charge_e": -0.56, "change_in_work_function_eV": -0.04, "segregation_energy_eV": -1.29}, "change_in_work_of_separation_eV_per_guest": {"r²SCAN": -0.09}, "at_this_coverage": {"r²SCAN": {"J_m2": -0.01, "percent_of_the_clean_work": -0.7}}, "agreement": "In r²SCAN it lowers the work of this parting, which isn't the easiest."}, "with_the_guest_on_the_face_of_the_other_material": {"form": "added, 1.0 Å beyond the outermost plane of the face of TiN", "r²SCAN": {"guest_to_neighbours_A": {"N": [1.02]}, "largest_move_of_the_host_A": 0.09, "guest_Bader_charge_e": 0.44, "change_in_work_function_eV": -0.45, "segregation_energy_eV": -2.24}, "change_in_work_of_separation_eV_per_guest": {"r²SCAN": -1.05}, "at_this_coverage": {"r²SCAN": {"J_m2": -0.15, "percent_of_the_clean_work": -8.7}}, "agreement": "In r²SCAN it lowers the work of separation of the interface."}, "notes_on_the_results": {"doubts": ["In r²SCAN and RPBE, on the faces, the cell without the guest is magnetic, which may be an artefact."]}}, "structure": {"about": "The lowest form at the interface, relaxed in r²SCAN, in Å, from the guest outwards. The interface is normal to z.", "cell": [[8.764, 0.0, 0.0], [-4.382, 13.147, 0.0], [0.747, -0.185, 22.295]], "atoms": "H 0.00 0.00 0.00; Co 1.36 -0.46 -0.68; Co -0.23 1.58 0.21; Co -0.91 0.46 -1.97; Si -2.09 0.26 1.13; N -0.68 1.11 2.04; Si -0.06 -1.74 -1.88; Co 0.12 -2.54 0.47; Si 2.12 1.54 0.34; N 0.89 -1.50 2.03; Si -2.27 1.86 -0.74; Si 1.34 0.48 -2.73; N -2.01 -1.25 2.06; Si 0.03 2.65 -1.81; Ti -0.48 -0.61 3.16; Co -3.14 -0.47 -0.78; N 2.34 1.17 2.08; Si -2.22 -2.47 -0.54; Si 2.16 -2.57 -0.58; Si 3.57 -0.60 0.28; Ti 0.84 2.10 2.96; Ti 2.33 -0.59 3.07; Co 3.43 0.48 -1.90; Co -2.19 -1.71 -2.82; Co 2.20 -1.71 -2.82; Si -1.21 3.80 0.43; Co 1.18 3.85 0.02; N -3.40 1.15 2.01; Si -3.08 0.45 -2.81; Si -0.88 -0.39 -4.13; Ti -2.01 2.12 3.25; Co -0.98 -3.85 -1.81; Co -0.01 1.78 -4.03; N 0.97 3.84 2.07; N 0.92 0.32 4.37; Ti 0.97 -3.21 2.97; Co 2.16 2.73 -2.82; Co -2.17 2.71 -2.84; N -0.58 -4.04 1.89; N 3.84 -1.39 1.90; Co -4.29 1.52 0.21; N -1.93 3.80 2.05; Ti -2.03 -3.10 3.02; Ti -3.51 -0.57 3.24; Co -0.05 -2.63 -4.05; N -2.00 0.34 4.41; Si -0.80 -4.78 0.29; N -0.54 -2.34 4.31; Co 1.20 -4.78 -0.79; Si 1.31 -3.93 -2.80; Si 4.30 -1.82 -1.94; Co -3.20 3.94 -0.75; Co 1.25 -0.44 -4.97; Co 4.42 -2.75 0.41; Co -0.94 4.82 -1.78; N 2.44 -4.21 1.97; N -0.52 2.95 4.39; Si 3.50 -0.39 -4.11; N 2.38 -2.34 4.31; Co 3.45 -3.94 -1.86; Si -4.54 2.59 -1.89; Si 1.26 4.82 -2.53; Si 2.12 1.81 -4.92; Ti -0.48 4.76 3.04; Si -3.10 -3.99 -2.68; Si -2.27 1.81 -4.93; Si 3.15 -4.77 0.40; Ti -0.53 1.21 5.58; N 2.37 2.92 4.38; Si -0.87 4.03 -4.07; N 3.81 0.34 4.36; Ti 3.84 -3.17 3.02; Ti 0.92 -1.47 5.59; Co -3.14 -0.45 -4.98; Si 2.10 -2.59 -4.94; N -3.47 -2.32 4.32; Si -2.28 -2.61 -4.93; Ti -2.00 -1.41 5.55; Ti -4.88 2.04 3.04; Ti 2.36 4.68 3.19; Ti 2.39 1.20 5.57; Co -0.27 6.22 0.33; Co -4.42 1.78 -4.06; N -3.48 2.95 4.38; Co -0.95 0.47 -6.24; Si -5.17 3.66 0.40; Si -0.91 -4.78 -4.10; Si -3.09 4.85 -2.74; Co 1.23 3.96 -4.95; Si -0.15 -6.19 -1.86; Si 2.06 6.18 0.23; Co 4.36 -2.66 -4.07; Si -0.08 -1.78 -6.29; Ti -3.42 4.72 3.07; Ti -0.51 -5.85 3.00; N -4.94 3.83 2.11; N 0.91 -4.95 4.33; Si -2.31 6.23 -0.56; Ti -3.49 1.21 5.61; Si -0.08 2.62 -6.27; N -0.51 -0.55 6.76; N -0.53 6.46 2.13; Ti 0.90 3.80 5.60; N -2.00 -4.93 4.27; Ti -0.54 -4.04 5.48; Ti 3.83 -1.44 5.54; N 5.29 -3.99 1.90; Co 1.23 -4.82 -4.97; Co 2.18 -6.09 -2.79; Co -2.22 -6.09 -2.77; Ti 2.39 -5.85 3.15; Co -3.16 3.97 -4.94; Ti -1.99 3.82 5.62; Co 3.43 0.47 -6.23; N 0.93 5.57 4.39; Si 3.49 -4.79 -4.11; N 2.36 -0.55 6.79; N 0.92 2.10 6.84; Si 1.29 0.41 -7.09; Ti 2.39 -4.07 5.54; Co -0.03 6.13 -4.01; N -1.99 5.55 4.38; N -1.99 2.10 6.82; Co -0.97 -3.91 -6.26; Co 5.67 -4.82 -0.41; N 0.92 -3.18 6.74; Co -5.49 4.90 -1.53; N -3.43 6.40 2.09; Co -4.30 6.23 0.42; N 3.87 -4.93 4.33; N -3.48 -0.58 6.77; Co 2.14 -1.75 -7.15; N -1.99 -3.19 6.73; Co -2.22 -1.75 -7.19; Si -3.08 0.41 -7.09; Si 4.34 -6.14 -1.83; Si -5.30 4.03 -4.07; Si 4.30 -1.79 -6.28; Co 2.15 2.68 -7.12; Co -2.24 2.67 -7.13; Co -0.95 4.87 -6.21; N 3.83 2.05 6.85; Si -4.48 2.64 -6.26; Co 3.41 -3.93 -6.26; Ti 0.84 0.38 8.09; Si 2.10 6.18 -4.89; Ti -1.98 0.29 7.94; Si -2.29 6.19 -4.92; Si 1.27 -3.99 -7.14; N -0.54 4.72 6.81; Ti 5.32 -5.71 2.92; Ti -4.89 3.82 5.62; N 3.84 -3.19 6.76; Ti -0.56 -2.36 8.10; Ti -0.52 6.46 5.56; Si -0.89 -0.45 -8.50; Co -0.02 1.72 -8.38; Co -4.44 6.13 -4.03; N 2.42 4.71 6.79; N -4.90 5.57 4.36; Ti 5.31 -4.04 5.51; Si 1.29 4.83 -7.09; Ti -0.50 2.99 8.19; Ti 2.41 -2.29 8.08; Si -3.08 -3.99 -7.15; Si -0.11 -6.13 -6.30; Co -0.05 -2.69 -8.40; N -0.53 -5.81 6.74; Co 5.62 -4.83 -4.97; Ti 2.39 2.93 8.10; Ti 3.87 0.25 8.07; N -3.46 4.70 6.87; Si 3.48 -0.42 -8.40; Si -3.11 4.82 -7.09; Ti -3.47 6.42 5.61; N 0.89 -1.40 9.06; N -6.37 6.34 2.01; N -0.60 1.28 9.14; N 2.40 -5.82 6.78; Ti -3.48 2.89 8.11; N -2.01 -1.43 8.98; Si -0.88 3.97 -8.39; Ti 0.90 -4.92 7.94; Co 1.21 -0.46 -9.32; Co -5.34 4.88 -6.23; Co -4.39 1.76 -8.36; N 2.38 1.21 9.25; Co 2.13 -6.09 -7.16; Si 2.09 1.84 -9.25; Co -2.23 -6.09 -7.18; Ti -1.94 -4.99 8.06; Si -2.26 1.78 -9.29; N -3.40 1.03 9.11; Si 4.30 -6.15 -6.28; Ti 0.93 5.63 7.97; Co -3.15 -0.43 -9.27; Co 4.39 -2.66 -8.41; Si 2.03 -2.56 -9.32; Ti 5.30 -2.29 8.02; Si -0.95 -4.78 -8.67; N 3.82 -1.47 9.08; N -0.49 -4.07 9.09; Si -2.19 -2.59 -9.43; N 0.99 3.99 9.15; Ti -1.98 5.62 8.11; N 2.34 -4.07 9.01; Co 1.25 3.95 -9.32; N -2.04 3.80 9.28; Ti 3.88 -4.95 8.10; Si 3.48 -4.81 -8.47; N 5.32 -5.77 6.75; Co -0.02 6.14 -8.40; Co -3.17 3.90 -9.32; Co -0.89 0.48 -10.55; Ti -6.36 6.48 5.54; Si -5.31 4.03 -8.48; Co 1.07 -4.88 -9.65; Si -0.05 2.58 -10.60; Si 0.60 -1.73 10.80; Co 3.41 0.51 -10.40; Si -2.63 0.46 10.67; Co -1.32 2.39 10.69; Ti -4.90 5.48 8.23; Si 2.09 0.42 10.85; Co -1.72 -1.66 10.81; N -4.92 3.76 9.22; N 5.38 -4.03 9.08; N 0.95 -6.56 9.16; Co -4.43 6.13 -8.41; N 2.38 6.46 9.00; Co 2.98 -1.69 10.82; Co 2.94 2.58 10.68; Si -2.34 6.21 -9.32; Co -0.99 4.79 -10.40; Si 4.25 -1.75 -10.59; Si 2.11 -3.87 10.72; Co 3.36 -3.90 -10.46; Si -2.66 -3.94 10.70; Si 1.70 4.58 10.72; Si -4.49 2.59 -10.59; Co -0.33 -4.01 11.08; N 3.89 -6.64 9.05; Co 5.62 -4.78 -9.45; Si -2.29 4.60 10.85; Si 0.59 -6.37 10.94; Co -1.72 -6.42 10.79; Co 3.00 -6.41 10.68; Co -5.31 4.82 -10.71; Si -6.64 6.17 -9.34; Si 4.23 -6.22 -10.63"}, "notes_on_the_results": {"doubts": ["r²SCAN gives CoSi moments here that are probably that functional's error, and which have moved its values at such interfaces by up to about 30%. So the other methods are the better guide.", "In r²SCAN, at the interface, the cell without the guest is magnetic, which may be an artefact.", "In PBEsol and RPBE, at the interface, there's no value. Another form or spin state lies over 0.05 eV below r²SCAN's lowest there, in those methods."]}, "run_times": ["relaxations with the learned potential PET-MAD, which propose the guest's sites, 4 runs (128 to 249 atoms): 167 to 690 s each on 16 vCPUs (AMD EPYC, AMD EPYC 9755, Intel Xeon).", "r²SCAN relaxation, 4 runs (128 to 129 atoms): 131 to 432 s each on 8 vCPUs (AMD EPYC, Intel Xeon).", "r²SCAN single point, with a search for lower electronic states, in the DFT code, 6 runs (128 to 250 atoms): 32 to 436 s each on one H200.", "r²SCAN single point, with a search for lower electronic states, in the DFT code, 2 runs (129 atoms): 524 to 620 s each on 16 vCPUs (AMD EPYC).", "PBEsol stresses of the perfect crystal, for its lattice, in the DFT code (8 atoms): 11 s on 16 vCPUs (AMD EPYC).", "PBEsol single point, with a search for lower electronic states, in the DFT code (129 atoms): 245 s on 16 vCPUs (Intel Xeon).", "PBEsol single point, with a search for lower electronic states, in the DFT code, 4 runs (128 to 250 atoms): 21 to 76 s each on one H200.", "RPBE stresses of the perfect crystal, for its lattice, in the DFT code (8 atoms): 11 s on 16 vCPUs (AMD EPYC).", "RPBE single point, with a search for lower electronic states, in the DFT code (129 atoms): 238 s on 16 vCPUs (AMD EPYC).", "RPBE single point, with a search for lower electronic states, in the DFT code, 5 runs (128 to 250 atoms): 24 to 195 s each on one H100.", "r²SCAN relaxation, 4 runs (249 to 250 atoms): 15 to 54 s each on one H200.", "r²SCAN relaxation, 6 runs (250 atoms): 308 to 518 s each on 16 vCPUs (AMD EPYC, Intel Xeon).", "r²SCAN relaxation, 7 runs (249 to 250 atoms): 16 to 47 s each on one H100.", "r²SCAN single point, with a search for lower electronic states, in the DFT code, 5 runs (250 atoms): 75 to 156 s each on one H100.", "r²SCAN single point, with a search for lower electronic states, in the DFT code, 2 runs (250 atoms): 1,390 to 1,597 s each on 32 vCPUs (AMD EPYC).", "PBEsol single point, with a search for lower electronic states, in the DFT code, 3 runs (250 atoms): 43 to 78 s each on one H100.", "RPBE single point, with a search for lower electronic states, in the DFT code, 2 runs (249 to 250 atoms): 97 to 125 s each on one H200."]}